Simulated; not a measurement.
{"material": "amorphous W₅₆Cu₃₉P₅", "nominal_atomic_percent": {"Cu": 39.0, "P": 5.0, "W": 56.0}, "how_its_cells_were_made": "The learned potential PET-MAD-S 1.6 cooled 6 melts of about 100 atoms (starting temperature 2700 to 3100 K) at 29 to 100 K/ps, with its pressure corrected to DFT's, to 45% of their starting temperature, and then to 300 K in a few ps. VASP, in r²SCAN at one k-point, without spin, then relaxed each glass's atoms and volume at 0 K. So fast a quench leaves more disorder than a real glass has, and the composition may really crystallise or unmix.", "cells": 6, "density": {"method": "The volume that VASP's r²SCAN gave after the learned potential's quench.", "known_error": "Against 31 measured amorphous metals it was 3% high on average, and its root-mean-square error in a change was 9%.", "g_per_cm3": 14.9}, "resistivity": {"method": "Calculated by the Kubo–Greenwood formula, in r²SCAN without spin, by our plane-wave PAW DFT code, at 500 eV on a shifted 3×3×3 mesh. The formula's delta function is broadened to a half-width of 0.1 eV at 1/e of its height. The cells' conductivities are averaged over the axes and then over the cells. The structure is VASP's relaxed one, with no thermal motion, so the temperature enters only by the Fermi function. Spin–orbit coupling, localisation beyond the cell, and a real sample's impurities, voids and surfaces are left out.", "known_error": "It narrowly missed our bar on 93 measured amorphous metals with under 40% of Mn, Fe and Co. It was about 10% low on average, and the root-mean-square error of the logarithm was 26% (32% among films), against 53% for one constant. By a split made afterwards, the 71 that are based on transition metals give 21% against 28%, with 83% of clearly different pairs in the right order, where our bar is 85%. All ten that measure over 300 µΩ cm came out at 0.4 to 0.7 of that. Only one of the 93 held nitrogen, and none was a boride or phosphide of an early transition metal.", "numerical_tests": "In tests on other cells, a 4×4×4 mesh moved seven resistivities by −2 to +7%. In PBEsol, 200 atoms moved three glasses' by about 1%, and raised a better conductor's by 19%. Our own sum on VASP's matrix elements agreed within 3% in three cells, in r²SCAN and PBEsol.", "cautions": ["Some of these results are doubtful; see the notes after them."], "at_300_k_microohm_cm": 157.0, "its_standard_error_over_the_cells": 4.0, "by_cell_microohm_cm": {"1": 148.0, "2": 151.0, "3": 170.0, "4": 151.0, "5": 152.0, "6": 170.0}, "at_other_broadenings_microohm_cm": {"0.05 eV": 169.0, "0.2 eV": 155.0, "0.4 eV": 151.0}, "notes_on_the_results": {"cautions": ["In cell 4, Bragg reflections are stronger than in most of our glasses, and such partial order can lower the resistivity.", "In cell 3, the program found no broadening at which the conductivity is level at 300 K.", "Among the checked alloys that were calculated at 100 to 200 µΩ cm, one constant did as well as this method (22%), so a small difference from another such alloy may not be real."]}}, "thermal_conductivity": {"method": "The electrons' part is from the same Kubo–Greenwood sums, in r²SCAN without spin, by our plane-wave PAW DFT code. The vibrations' part is by the harmonic theory of Allen and Feldman, in r²SCAN without spin, by our plane-wave PAW DFT code. That relaxed the atoms of cells 1 and 2 again, and found the force constants by perturbation theory, at 500 eV and Γ with the levels smeared by 0.2 eV. They were interpolated to 4×4×4 wavevectors, and the theory's delta function was given a standard deviation of 0.49 meV. The structure is frozen at every temperature. Anharmonicity and the long free paths of sound waves are left out.", "known_error": "It failed our check on 17 totals from laboratories, with a root-mean-square error of the logarithm of 44%, against 42% for a guess from one resistivity for all. Without one paper's three Fe–Sn films, whose values are indirect, those are 27 and 39%. By a split made afterwards, the seven non-magnetic ones, all bulk glasses of Zr or Pd, give 9 and 15%, but are too few to judge by. The electrons' part has the resistivity's error. In five non-magnetic glasses the vibrations' part was 0.4 to 0.8 of what the measured total leaves after the Wiedemann–Franz law. Only room temperature was compared.", "cautions": ["Some of these results are doubtful; see the notes after them."], "total_at_300_k_w_per_m_k": 5.25, "electrons_part_at_300_k_w_per_m_k": 4.67, "their_lorenz_number_v2_per_k2": 2.44e-08, "vibrations_part_at_300_k_w_per_m_k": 0.58, "total_by_temperature_w_per_m_k": {"100 K": 2.03, "150 K": 2.87, "200 K": 3.67, "250 K": 4.46, "300 K": 5.25, "400 K": 6.81, "500 K": 8.37, "600 K": 9.95}, "notes_on_the_results": {"cautions": ["In cell 1, some interpolated modes away from Γ are imaginary, and are left out."]}}, "thermopower": {"method": "The same Kubo–Greenwood sums, in r²SCAN without spin, by our plane-wave PAW DFT code.", "known_error": "It isn't converged in the mesh or the broadening, and halving or doubling that flipped its sign in about a third of 270 alloys. In three papers' nine glasses, eight of them based on Ca or Ga, its sign was right, and its root-mean-square error was 4 µV/K, against 6 for guessing zero. It didn't follow their changes with composition.", "at_300_k_microvolt_per_k": -0.3, "its_standard_error_over_the_cells": 2.0, "at_other_broadenings_microvolt_per_k": {"0.05 eV": 3.0, "0.2 eV": 0.5}}, "density_of_states": {"method": "Our sums over the same levels, in r²SCAN without spin, by our plane-wave PAW DFT code, each broadened by exp(−x²/s²) with s = 0.15 eV, and counting both spins.", "known_error": "It wasn't checked against measurements. A measured Sommerfeld coefficient is larger than the bare one, by the electrons' coupling to vibrations and spins.", "at_the_fermi_level_per_ev_and_atom": 0.54, "bare_sommerfeld_coefficient_mj_per_k2_and_mole_of_atoms": 1.3, "by_depth_below_the_fermi_level_per_ev_and_atom": {"0.5 eV": 0.66, "1 eV": 0.8, "1.5 eV": 0.94, "2 eV": 1.15, "2.5 eV": 1.61, "3 eV": 1.85, "3.5 eV": 1.93, "4 eV": 1.9, "4.5 eV": 1.35, "5 eV": 0.93, "5.5 eV": 0.78, "6 eV": 0.4, "6.5 eV": 0.28, "7 eV": 0.25, "7.5 eV": 0.19, "8 eV": 0.15}}, "thermodynamics": {"method": "Our harmonic sums over the modes of cells 1 and 2, in r²SCAN without spin, by our plane-wave PAW DFT code, at constant volume and with no part for electrons or spins.", "known_error": "They weren't checked against measurements. They leave out anharmonicity, expansion, the glass transition and the configurational entropy.", "heat_capacity_j_per_g_k": {"100 K": 0.129, "150 K": 0.158, "200 K": 0.171, "250 K": 0.178, "300 K": 0.182, "400 K": 0.187, "500 K": 0.189, "600 K": 0.19}, "vibrational_entropy_at_300_k_j_per_k_and_mole_of_atoms": 35.8, "zero_point_energy_mev_per_atom": 29.1}, "notes_on_the_results": {"remarks": ["2 of the 6 melts showed Bragg peaks at first, and ended amorphous only when cooled again, faster."]}, "run_times": ["r²SCAN ground state and Kubo–Greenwood sums in our DFT code, 6 runs (100 atoms): 274 to 339 s each on 16 vCPUs (AMD EPYC).", "r²SCAN relaxation, perturbation theory and Allen–Feldman sums in our DFT code, 2 runs (100 atoms): 976 to 1,000 s each on 16 vCPUs (AMD EPYC)."]}